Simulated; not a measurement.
{"formula": "CaMnIn4O8", "space_group": "R3m", "property": "magnetic ground state among collinear orders", "method": {"name": "r²SCAN+U (U = 1.7 eV on Mn)", "program": "dft", "known_error": "On oxides and halides with a U in our tests, it told rightly whether a magnet has a net moment or is an antiferromagnet in 158 of 184, missed measured ordered moments by 0.3 μB on average, and gave an order to 10 of 11 that really have none. Its competing phases and elements may have used any of our builds. Put on one zero, their energies agreed within 0.13 meV per atom in nine of ten, but about one magnetic run in fifty ended in another state."}, "notes": ["The moments are spins alone, and a site's is that within a sphere whose radius is about 0.4 of its atom's shortest bond."], "caution": "Some of these results are doubtful; see the notes after them.", "structure": {"cell": {"a": 6.502, "c": 15.73}, "sites": [["Ca", "3a", 0, 0, 0], ["Mn", "3a", 0, 0, 0.3752], ["In", "3a", 0, 0, 0.7572], ["In", "9b", 0.164, 0.836, 0.2121], ["O", "3a", 0, 0, 0.1397], ["O", "3a", 0, 0, 0.6216], ["O", "9b", 0.1558, 0.8442, 0.4662], ["O", "9b", 0.1845, 0.8155, 0.9555]], "relaxed_in": "r²SCAN+U (U = 1.7 eV on Mn)", "starting_structure": "a calculated one from the Alexandria database"}, "values": {"magnetic_order": "antiferromagnetic", "kind_of_order_is_decided_in_this_method": false, "net_moment_μB_per_formula_unit": 0.0, "site_moments_μB": {"Mn": [4.22, -4.22]}, "list_of_orders": [{"order": "the ground state's order (spins opposed in 2/3 of the Mn–Mn pairs at 6.45 Å)", "energy_meV_per_magnetic_atom": -4.0}, {"order": "spins opposed in 1/3 of the Mn–Mn pairs at 6.45 Å", "energy_meV_per_magnetic_atom": -2.6}, {"order": "spins opposed in all of the Mn–Mn pairs at 6.45 Å", "energy_meV_per_magnetic_atom": -2.5}, {"order": "parallel spins", "energy_meV_per_magnetic_atom": 0}]}, "ground_state": {"method": "r²SCAN+U", "program": "dft", "energy_above_hull_meV_per_atom": 54}, "notes_on_the_results": {"notes": ["By their coarse meshes of k-points, the list's energies can be several meV off.", "The magnetic order is undecided, since the lowest states are too close to rank with confidence. One of them has a net moment of 5.0 μB per formula unit, and the values are for another. Spins are opposed in 2/3 of the Mn–Mn pairs at 6.45 Å and in 2/3 at 6.50 Å. The spins form alternating (012) layers, 4.6 Å apart. With its spins parallel, the net moment is 5.00 μB per formula unit, which counts the spin outside the spheres too.", "This is the lowest state found from four collinear starts. The list's distances and energies, per Mn, are from rougher runs with fewer k-points, on the structure relaxed from parallel spins. With the full k-points, and relaxed only where that promised a gain, this state lies 3.8 meV per Mn below parallel spins. Relaxing this order promised next to no gain, so its structure is the one to which the parallel start relaxed.", "The electrons with a U may settle in several states, and this is the lowest that a search found in this cell.", "The crystal comes out as a metal with its U, which suits insulators: a U favours moments, and an order of charges or orbitals that would open a gap can be missed."]}}